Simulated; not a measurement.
{"formula": "InV(PO4)2", "space_group": "C2/m", "property": "effective masses", "method": {"name": "r²SCAN+U without spin–orbit coupling or phonons, as the bare bands' conductivity masses, averaged over each edge's carriers at 300 K", "program": "The DFT code and BoltzTraP2 26.3.1"}, "notes": ["A carrier's mass is the harmonic mean over directions.", "The distance to the next band is the least at one k-point, among the states within 0.1 eV of the edge.", "The masses are averaged over magnetic domains.", "Spin–orbit coupling on its heavy atoms can change the masses markedly.", "The moments are held in their order, which a real crystal may have lost at 300 K. Another order, even of nearly the same energy, can halve or double a heavy mass.", "Values are capped at 50 mₑ. A heavier mass is only rough, and the interpolation's noise can make it far too light.", "These masses can depend strongly on the U, and with the same U two codes differed by a quarter in one of our tests. Real carriers in such a crystal may hop as small polarons, which are left out.", "The remaining notes are on the crystal's structure and ground state.", "In our tests on oxides, the gap in r²SCAN with a U missed measured ones by 0.5 eV on average, and was about as often too wide as too narrow.", "r²SCAN+U can choose the wrong magnetic order, or give one to a crystal that really has none."], "caution": "Some of these results are doubtful; see the notes after them.", "values": {"electron_mass_mₑ": "over 50", "electron_masses_by_direction_mₑ": {"at 4° from the normal to the bc plane": 39, "along b": "over 50", "at 4° from c": "over 50"}, "electron_density_of_states_mass_mₑ": 23, "effective_density_of_conduction_states_at_300_K_per_cm3": 2.7e+21, "distance_to_the_next_conduction_band_of_its_spin_eV": 1.29, "hole_mass_mₑ": 17, "hole_masses_by_direction_mₑ": {"at 5° from the normal to the bc plane": 8.7, "along b": 18, "at 5° from c": "over 50"}, "hole_density_of_states_mass_mₑ": 12, "effective_density_of_valence_states_at_300_K_per_cm3": 1.1e+21, "distance_to_the_next_valence_band_of_its_spin_eV": 0.48}, "structure": {"cell": {"a": 7.902, "b": 5.276, "c": 6.592, "beta": 89.67}, "sites": [["In", "2a", 0, 0, 0], ["V", "2c", 0, 0, 0.5], ["P", "4i", 0.3521, 0, 0.2575], ["O", "4i", 0.2394, 0, 0.4448], ["O", "4i", 0.2598, 0, 0.0565], ["O", "8j", 0.0338, 0.2578, 0.736]], "relaxed_in": "r²SCAN+U (U = 1 eV on V)", "starting_structure": "a guess, made by putting other elements into another crystal's structure, and relaxing or resizing it with learned potentials"}, "ground_state": {"method": "r²SCAN+U", "program": "dft", "energy_above_hull_meV_per_atom": 0, "magnetic_order": "antiferromagnetic"}, "notes_on_the_results": {"notes": ["Electrons: 39.0 mₑ at 4° from the normal to the bc plane, 93 along b and 540 at 4° from c, with a harmonic mean of 78. Their density-of-states mass, with all bands and valleys, is 22.7 mₑ. At the edge's own wavevector, the next band of its spin lies 1.34 eV higher. Among the states within 0.1 eV of the edge, that vertical distance falls to about 1.29 eV.", "Holes: 8.73 mₑ at 5° from the normal to the bc plane, 18.3 along b and 86 at 5° from c, with a harmonic mean of 16.6. Their density-of-states mass, with all bands and valleys, is 12.4 mₑ. At the edge's own wavevector, the next band of its spin lies 0.61 eV lower. Among the states within 0.1 eV of the edge, that vertical distance falls to about 0.48 eV.", "The gap of these bands, 1.73 eV, is well under HSE06's, 3.46, but HSE06 can overstate the gaps of such compounds, so either may be the nearer.", "The magnetic cell is twice as large as the crystal's primitive cell. That folds the bands, so the next band can be the same one, brought from another wavevector."], "on_the_method": {"known_error": "We have no test on magnets or on bands as narrow as its electrons' and holes', whose masses depend strongly on the functional and the U, and whose real carriers often hop as small polarons."}}, "run_times": {"this_property": ["r²SCAN+U single point with band energies, 4 runs (24 atoms, 144 k-points, spin-polarised): from 43 s (bands at 82 k-points) to 1.8 min (bands at 320 k-points) on 16 vCPUs (AMD EPYC), summing to 4.4 min.", "BoltzTraP2, band interpolation and Boltzmann transport (24 atoms, 4 bands, 163 irreducible k-points): 3 s on 4 vCPUs (Intel Xeon).", "Together these used 70 vCPU-minutes."]}}